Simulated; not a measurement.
{"material": "amorphous Sn₅₃Ga₂₆In₂₁ oxide", "family": "amorphous oxide semiconductors", "design": {"base": "Sn", "second": "In", "second_percent": 21, "third": "Ga", "third_percent": 26, "fourth": null, "fourth_percent": 0}, "nominal_atomic_percent": {"Ga": 9.4, "In": 7.59, "O": 63.83, "Sn": 19.17}, "method": "One cell of this glass, which learned potentials quenched from the melt and DFT then relaxed. One cell's values scatter about the glass's. Springs kept the hot anions from pairing. So fast a quench leaves more disorder than a real glass has, and the composition may really crystallise or unmix. VASP then calculated the cells in r²SCAN+rVV10 at one k-point, without spin. A cell counts as relaxed if no force is over 0.15 eV/Å. A learned potential proposes how the ions follow a strain or a field, and directions in which it slides are pinned. That can leave one cell's modulus a fifth too high. The moduli are Voigt's averages, an upper bound. Neighbours are counted within 1.32 times the cation's usual distance to its three nearest anions, and their means are over the cations. The mean bond length averages each kind of bond's median. The formation energy is from the elements' crystals and molecules, whose runs had their own cutoff and k-meshes, with no correction. The electrons' responses are plain r²SCAN's. The spectrum is of independent electrons on a finer mesh, with the empty bands raised by HSE06's shift. Tauc's line is fitted where α is 30,000 to 200,000 per cm, and no gap is given where it ends well below the cells' lowest transitions. The index is at 633 nm, from ε∞ in a finite field, with that spectrum's dispersion.", "check_against_measurements": {"summary": "Against measurements on dense films and bulk glasses of oxides and oxynitrides, this method's mean error, and its root-mean-square error in a change, were: density 1% low and 5% (45 cases); Young's modulus 18% low and 21% (29 cases); index 1% high and 3% (34 cases); dielectric constant κ 3% low and 37% (76 cases); Tauc gap 13% low and 23% (31 cases, and 1 with no value). Over amorphous materials of all sorts, they were 1% high and 2% for 50 bond lengths, and 1% high and 13% for 53 coordination numbers. No formation energy or thermal conductivity was compared.", "properties": {"density": {"bar": "met", "least_change_taken_as_resolved": "12%"}, "Young's modulus": {"bar": "missed, with an error in a change of 21% (23% among films), against a bar of 11% and 64% for predicting no change", "least_change_taken_as_resolved": "26%"}, "refractive index": {"bar": "missed, with an error in a change of 4.1% among films, against a bar of 3.5% and 19% for predicting no change", "least_change_taken_as_resolved": "7%"}, "dielectric constant κ": {"bar": "missed, with an error in a change of 37% (45% among films), against a bar of 15% and 90% for predicting no change", "least_change_taken_as_resolved": "57%"}, "mean bond length": {"bar": "missed, with an error in a change of 2.7% among films, against a bar of 2% and 22% for predicting no change", "least_change_taken_as_resolved": "4%"}, "mean coordination number": {"bar": "missed, with an error in a change of 13% (15% among films), against a bar of 10% and 69% for predicting no change", "least_change_taken_as_resolved": "17%"}}}, "atoms_in_the_cell": {"Ga": 10, "In": 8, "O": 65, "Sn": 19}, "density_g_per_cm3": 6.189, "youngs_modulus_gpa": 105.074, "mean_coordination": 5.514, "mean_bond_length_angstrom": 2.047, "formation_energy_ev_per_atom": -1.799, "bulk_modulus_gpa": 98.436, "shear_modulus_gpa": 39.738, "failures": [], "structure_from_the_learned_potential": {"cubic_cell_side_angstrom": 10.98, "positions_angstrom": {"Ga": [[5.713, 9.504, 6.751], [3.576, 3.242, 0.102], [8.703, 3.793, 2.46], [10.948, 10.849, 8.83], [8.704, 0.209, 0.266], [1.905, 10.49, 2.89], [6.404, 2.71, 10.878], [8.077, 5.746, 0.425], [8.758, 7.111, 3.285], [9.612, 2.481, 6.515]], "In": [[4.063, 4.448, 4.219], [7.049, 1.022, 8.214], [4.871, 3.746, 7.846], [0.601, 4.956, 5.836], [9.549, 3.249, 10.188], [6.476, 8.554, 0.815], [1.62, 1.667, 5.306], [2.963, 8.914, 10.867]], "O": [[9.935, 0.648, 7.461], [7.898, 3.663, 0.734], [6.917, 5.177, 7.481], [7.744, 1.387, 10.214], [1.424, 9.792, 8.259], [8.608, 7.529, 0.674], [10.453, 1.621, 5.046], [0.312, 0.405, 2.402], [0.367, 5.441, 1.278], [2.222, 10.55, 0.986], [5.214, 0.201, 7.416], [2.57, 1.431, 7.164], [0.653, 5.634, 3.866], [7.63, 9.712, 10.502], [1.026, 1.305, 9.509], [4.494, 6.205, 5.497], [5.289, 2.931, 3.275], [10.275, 10.297, 10.552], [3.464, 2.819, 9.291], [7.715, 1.899, 6.361], [9.456, 4.314, 5.867], [2.026, 2.689, 1.124], [1.295, 10.702, 4.733], [10.675, 6.093, 7.383], [10.415, 3.107, 2.698], [5.482, 5.845, 3.0], [8.458, 5.565, 2.308], [4.48, 7.867, 0.931], [5.719, 10.257, 2.003], [6.181, 2.782, 9.023], [5.183, 4.105, 0.552], [5.966, 0.602, 4.212], [2.246, 7.135, 8.901], [6.365, 6.457, 10.829], [7.178, 8.154, 2.826], [0.567, 3.021, 6.778], [10.886, 8.737, 6.039], [8.153, 7.334, 8.544], [7.487, 10.054, 7.226], [2.089, 8.587, 3.374], [10.242, 8.067, 3.047], [2.984, 5.23, 2.546], [2.996, 5.14, 10.914], [4.884, 1.685, 0.559], [8.069, 2.495, 3.579], [7.973, 6.766, 4.929], [2.645, 4.628, 7.15], [8.926, 5.201, 9.854], [4.028, 9.997, 9.6], [0.629, 4.157, 9.653], [10.012, 1.741, 0.484], [9.163, 3.192, 8.204], [9.914, 9.2, 8.269], [8.381, 0.115, 2.116], [5.232, 7.91, 7.659], [8.784, 10.452, 4.55], [5.057, 3.369, 5.837], [2.089, 3.439, 4.333], [4.604, 5.615, 8.729], [1.883, 7.148, 6.262], [10.856, 7.344, 9.788], [3.151, 0.781, 3.357], [3.476, 9.451, 6.394], [1.712, 7.55, 0.744], [5.958, 8.971, 4.983]], "Sn": [[1.732, 3.02, 8.369], [9.142, 8.42, 9.983], [6.511, 2.398, 4.876], [9.316, 9.998, 6.436], [6.077, 7.018, 4.495], [4.844, 1.079, 2.457], [6.343, 6.605, 8.756], [1.227, 5.95, 10.44], [3.512, 6.551, 7.325], [1.236, 4.06, 2.547], [4.479, 5.869, 1.18], [1.846, 8.943, 5.358], [0.524, 7.859, 7.905], [0.87, 7.125, 2.508], [9.672, 1.113, 3.344], [0.892, 1.033, 0.547], [8.893, 5.172, 7.682], [3.286, 10.738, 7.964], [7.07, 10.059, 3.529]]}}, "structure_relaxed_by_dft": {"cubic_cell_side_angstrom": 10.963, "positions_angstrom": {"Ga": [[5.665, 9.511, 6.723], [3.582, 3.22, 0.097], [8.7, 3.795, 2.474], [10.93, 10.833, 8.806], [8.698, 0.204, 0.27], [1.889, 10.439, 2.875], [6.403, 2.705, 10.871], [8.055, 5.725, 0.436], [8.791, 7.137, 3.263], [9.586, 2.475, 6.496]], "In": [[4.051, 4.469, 4.21], [7.072, 1.02, 8.206], [4.884, 3.728, 7.836], [0.586, 4.949, 5.837], [9.544, 3.242, 10.17], [6.454, 8.552, 0.805], [1.627, 1.657, 5.265], [2.939, 8.877, 10.802]], "O": [[9.877, 0.642, 7.456], [7.893, 3.663, 0.743], [6.895, 5.183, 7.455], [7.752, 1.394, 10.202], [1.442, 9.777, 8.253], [8.588, 7.518, 0.682], [10.438, 1.593, 5.041], [0.296, 0.377, 2.391], [0.347, 5.405, 1.275], [2.225, 10.511, 0.97], [5.217, 0.243, 7.414], [2.569, 1.445, 7.132], [0.608, 5.598, 3.874], [7.624, 9.701, 10.476], [1.032, 1.308, 9.484], [4.504, 6.207, 5.5], [5.253, 2.927, 3.265], [10.285, 10.283, 10.549], [3.465, 2.801, 9.262], [7.692, 1.887, 6.341], [9.418, 4.311, 5.853], [2.026, 2.669, 1.128], [1.277, 10.671, 4.724], [10.656, 6.087, 7.379], [10.404, 3.083, 2.71], [5.468, 5.837, 3.002], [8.44, 5.568, 2.331], [4.459, 7.86, 0.914], [5.698, 10.247, 1.996], [6.193, 2.785, 9.016], [5.183, 4.105, 0.57], [5.936, 0.6, 4.221], [2.258, 7.136, 8.903], [6.346, 6.443, 10.812], [7.181, 8.147, 2.815], [0.559, 3.012, 6.752], [10.873, 8.717, 6.033], [8.139, 7.326, 8.534], [7.46, 10.014, 7.201], [2.138, 8.548, 3.392], [10.302, 8.069, 3.008], [2.925, 5.325, 2.561], [2.98, 5.11, 10.905], [4.875, 1.672, 0.556], [8.046, 2.488, 3.579], [8.003, 6.796, 4.937], [2.617, 4.636, 7.135], [8.927, 5.2, 9.839], [4.033, 10.009, 9.599], [0.627, 4.142, 9.629], [10.011, 1.745, 0.492], [9.13, 3.181, 8.193], [9.899, 9.181, 8.261], [8.346, 0.12, 2.112], [5.201, 7.908, 7.663], [8.768, 10.414, 4.532], [5.043, 3.384, 5.825], [2.116, 3.421, 4.295], [4.598, 5.591, 8.729], [1.895, 7.148, 6.262], [10.842, 7.327, 9.778], [3.118, 0.779, 3.353], [3.491, 9.482, 6.386], [1.707, 7.529, 0.741], [5.932, 8.953, 4.958]], "Sn": [[1.733, 3.024, 8.339], [9.136, 8.402, 9.978], [6.484, 2.398, 4.864], [9.287, 9.961, 6.42], [6.1, 7.001, 4.492], [4.813, 1.074, 2.458], [6.326, 6.607, 8.742], [1.214, 5.928, 10.432], [3.514, 6.538, 7.327], [1.23, 4.035, 2.541], [4.462, 5.869, 1.173], [1.857, 8.94, 5.365], [0.53, 7.847, 7.898], [0.943, 7.072, 2.526], [9.651, 1.1, 3.337], [0.896, 1.008, 0.542], [8.87, 5.166, 7.675], [3.296, 10.766, 7.968], [7.043, 10.048, 3.523]]}}, "run_times": ["melt and quench on the learned potential PET-MAD-S 1.6 (with VASP's single points, to correct its pressure), 6 runs (97 to 102 atoms): 2,604 to 4,027 s each on 16 vCPUs (AMD EPYC, Intel Xeon).", "r²SCAN+rVV10 relaxation in VASP, 6 runs (97 to 102 atoms): 969 to 4,789 s each on 16 vCPUs (AMD EPYC, Intel Xeon).", "r²SCAN response to a field in VASP, 4 runs (97 to 102 atoms): 1,199 to 2,112 s each on 16 vCPUs (AMD EPYC, Intel Xeon).", "r²SCAN+rVV10 force constants in VASP, 4 runs (97 to 102 atoms): 1,389 to 2,131 s each on 16 vCPUs (AMD EPYC).", "r²SCAN+rVV10 elastic constants in VASP, 6 runs (97 to 102 atoms): 2,333 to 3,035 s each on 16 vCPUs (AMD EPYC, Intel Xeon).", "HSE06 levels in VASP, 4 runs (97 to 102 atoms): 197 to 408 s each on 16 vCPUs (AMD EPYC, Intel Xeon).", "r²SCAN optical spectrum in VASP, 4 runs (97 to 102 atoms): 1,281 to 2,392 s each on 16 vCPUs (AMD EPYC)."]}